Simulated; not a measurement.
{"formula": "Y2Fe2B2CN", "space_group": "P4mm", "property": "altermagnetism and spin splitting", "method": {"name": "r²SCAN", "program": "dft", "known_error": "Its classing of a given order agreed with a second analysis for all 137 antiferromagnets in our tests, so it is as sure as the calculated order and structure."}, "notes": ["The remaining notes are on the crystal's structure and ground state.", "r²SCAN can give a metal moments that are too large, or that the real one lacks, and can choose the wrong order."], "structure": {"cell": {"a": 3.49, "c": 7.918}, "sites": [["Y", "1a", 0, 0, 0], ["Y", "1b", 0.5, 0.5, 0.324], ["Fe", "2c", 0.5, 0, 0.6678], ["B", "1a", 0, 0, 0.491], ["B", "1b", 0.5, 0.5, 0.8389], ["C", "1a", 0, 0, 0.305], ["N", "1b", 0.5, 0.5, 0.0204]], "relaxed_in": "r²SCAN", "starting_structure": "a calculated one from the Open Quantum Materials Database"}, "values": {"is_altermagnet": false, "largest_spin_moment_within_a_sphere_μB": 2.18}, "ground_state": {"method": "r²SCAN", "program": "dft", "energy_above_hull_meV_per_atom": 60, "magnetic_order": "antiferromagnetic"}, "notes_on_the_results": {"notes": ["In the calculated order, spins are parallel out to 7.80 Å, and opposed in all of the Fe–Fe pairs at 7.92 Å and in all at 8.29 Å. The real crystal's pattern can be another.", "It isn't an altermagnet, since a translation takes one spin's atoms to the other's, which makes the two spins' bands the same at every k-point. None of the orders that were searched is one."]}}